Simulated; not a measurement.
{"formula": "InP", "space_group": "F-43m", "property": "surface energy and band edges", "of": {"face": "(1 0 0)", "termination": "half a plane of In, with P at 1.47 Å beneath it as cut"}, "method": {"name": "r²SCAN+rVV10 on a slab, with HSE06 for the band edges that are marked so", "program": "dft", "known_error": "In our tests on ten faces, ionisation energies were on average 0.4 eV off in HSE06 and 0.8 in r²SCAN, and up to 1.1 and 1.7 too low (MgO), and seven faces' affinities 0.3 and 0.4 eV off on average, and up to 0.9 and 1.2; the surface energy is untested."}, "notes": ["The cut leaves half of one plane on each side, and a face that ends in a whole plane can have very different values. The measurements needn't be of this ending.", "The cut breaks 11.5 In–P (2.55 Å) bonds per nm², for the two new faces together.", "The slab is bare and stoichiometric. A learned potential (PET-OMat) chose its cut and starting positions, from which r²SCAN+rVV10 relaxed it, with its middle held. A reconstruction may have been missed."], "caution": "Some of these results are doubtful; see the notes after them.", "structure": {"cell": {"a": 5.886}, "sites": [["In", "4a", 0, 0, 0], ["P", "4c", 0.25, 0.25, 0.25]], "relaxed_in": "r²SCAN+rVV10", "starting_structure": "a measured one from the Crystallography Open Database", "slab": {"atoms": 28, "thickness_A": 20.6, "surface_cell": {"a": 5.89, "b": 5.89, "gamma": 90.0}}}, "values": {"surface_energy_J_per_m2": 1.09, "ionisation_energy_eV": 4.94, "electron_affinity_eV": 3.88, "ionisation_energy_hse06_eV": 5.1, "electron_affinity_hse06_eV": 3.68, "gap_at_face_eV": 1.06, "tensile_surface_stress_averaged_over_directions_N_per_m": 0.2, "outer_atoms_move_out_from_slab_middle_A": {"In": -1.11}}, "measured": ["The measured ionisation energy is 5.69 eV, on the (110) face, from the photoelectric threshold, on a single crystal's cleaved (110) face (Fischer, Physical Review, 1966).", "The measured electron affinity is 4.4 eV, on the (110) face, from the photoelectric threshold, on a single crystal's cleaved (110) face (Fischer, Physical Review, 1966).", "A measured value depends on the face, and on how clean and flat the surface was.", "Measured: electron affinity 4.3 eV ((100) face, cleaned and annealed surface, UV photoemission).", "Measured: ionisation energy 5.65 eV ((100) face, cleaned and annealed surface, UV photoemission).", "Measured on InP (F-43m): surface energy 0.86 J/m² ((110) face, fracture surface energy).", "Measured on InP (F-43m): surface energy 0.86 J/m² (single crystal, (110) face, indentation bend fracture)."], "ground_state": {"method": "r²SCAN+rVV10", "program": "dft", "energy_above_hull_meV_per_atom": 0, "magnetic_order": "none"}, "notes_on_the_results": {"notes": ["Relaxing moves In atoms by up to 1.1 Å, so the values are of a face that has rearranged, and may no longer end as it was cut.", "The remaining notes are on the crystal's structure and ground state.", "At its size, the gap in r²SCAN+rVV10 is typically 20 to 40% too narrow, by our tests, and can be under half the real one."]}, "run_times": {"this_property": ["The learned potential PET-OMat, first guess at the structure, which DFT may not use (2 atoms): 8 s on 4 vCPUs (AMD EPYC).", "The learned potential PET-OMat, screening and relaxations of candidate slabs, 4 runs (at most 128 atoms): from 22 s (1 face) to 74 s (7 faces) on 16 vCPUs (AMD EPYC), summing to 2.6 min.", "r²SCAN+rVV10 relaxation in a fixed cell (14 atoms, 12 k-points, cell with vacuum, 3 steps): 98 s on 4 vCPUs (Intel Xeon).", "r²SCAN+rVV10 relaxation in a fixed cell, 3 runs (cell with vacuum): from 46 s (20 atoms, 12 k-points, 4 steps) to 2.4 min (28 atoms, 9 k-points, 5 steps) on 16 vCPUs, summing to 5.2 min.", "r²SCAN+rVV10 single point, 10 runs: from 5 s (2 atoms, 240 k-points) to 88 s (4 atoms, 2,080 k-points) on 4 vCPUs (Intel Xeon), summing to 6.8 min.", "r²SCAN+rVV10 single point, 6 runs: from 32 s (4 atoms, 2,072 k-points) to 5.3 min (48 atoms, 56 k-points, cell with vacuum) on 16 vCPUs, summing to 13 min.", "r²SCAN+rVV10 single point with band energies, 2 runs (cell with vacuum): 55 s (20 atoms, 20 k-points, bands at 33 k-points) and 98 s (28 atoms, 16 k-points, bands at 28 k-points) on 16 vCPUs (Intel Xeon).", "r²SCAN+rVV10 single point with band energies, 2 runs (2 atoms, bands at 1 k-point): 3 s (7×7×7 k-mesh) and 3 s (5×5×5 k-mesh) on 4 vCPUs (Intel Xeon).", "HSE06 single point with band energies (2 atoms, 7×7×7 k-mesh, bands at 2 k-points): 27 s on 16 vCPUs (Intel Xeon).", "HSE06 single point, 2 runs (9 k-points, cell with vacuum): 83 s (14 atoms) and 2.8 min (20 atoms) on 16 vCPUs (Intel Xeon).", "Together these used 8.2 vCPU-hours.", "These runs were for 4 cuts of its faces together."]}}